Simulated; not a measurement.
{"formula": "CaBr2", "space_group": "Pnnm", "property": "relaxed structure and ground state", "method": {"name": "rVV10", "program": "VASP 6.6.1", "in_general": "The crystal is relaxed with density functional theory in VASP, a plane-wave PAW code, using rVV10, a nonlocal van der Waals functional, with spin. DFT starts from a learned potential's guess (PET-MAD or PET-OMat) where that lies near the starting structure, and from the starting structure too where the guess goes far. A few collinear magnetic orders are tried wherever a moment survives, and the relaxation keeps the starting symmetry unless such an order lowers it. All this is at 0 K, for perfectly ordered crystals, without zero-point energy, spin–orbit coupling or a Hubbard U. VASP gives the energies, forces and stresses, and our own optimiser moves the atoms and the cell, with the stress corrected for the finite cutoff."}, "values": {"volume_Å3_per_atom": 32.58, "density_g_per_cm3": 3.4, "formation_energy_eV_per_atom": -2.07, "band_gap_eV": 4.31, "least_direct_gap_eV": 4.31, "magnetic_order": "none"}, "structure": {"cell": {"a": 6.52, "b": 6.945, "c": 4.317}, "sites": [["Ca", "2a", 0, 0, 0], ["Br", "4g", 0.252, 0.3463, 0]], "relaxed_in": "rVV10", "starting_structure": "a measured one from the Crystallography Open Database", "before_relaxation": {"space_group": "Pnnm", "cell": {"a": 6.584, "b": 6.871, "c": 4.342}, "sites": [["Ca", "2a", 0, 0, 0], ["Br", "4g", 0.275, 0.325, 0]]}}, "measured": ["Measured at an unlisted temperature: a = 6.584 Å, b = 6.871 Å and c = 4.342 Å (Brackett et al., Journal of Inorganic and Nuclear Chemistry 25, 1295, 1963; COD 4031227). The relaxed volume is 0.5% smaller. In the measured cell, the relaxed fractional coordinates put every atom within 0.22 Å of its measured place."], "notes_on_the_results": {"notes": ["Relaxed CaBr₂: space group Pnnm, 6 atoms in the primitive cell, 32.58 Å³ per atom, 3.40 g/cm³", "Neighbours: Ca has 6 Br (4 at 2.90 and 2 at 2.91 Å) [CaBr₆ octahedron, angles 84 to 96°]. Br has 3 Ca (2 at 2.90 and 1 at 2.91 Å).", "Formation energy: −2.070 eV per atom, from fcc Ca (space group Fm-3m) and solid Br₂ (space group Cmce).", "Magnetism: no moments survive from a start with parallel spins.", "Band gap (rVV10): 4.31 eV, direct, at Γ."]}, "run_times": {"this_calculation": ["VASP, rVV10 single point, 2 runs (6 atoms): 38 s (24 k-points, spin-polarised, light settings) and 40 s (120 k-points) on 16 vCPUs (AMD EPYC).", "The learned potential PET-OMat, finite-difference Hessian to precondition DFT's relaxation (6 atoms): 8 s on 4 vCPUs (AMD EPYC).", "VASP, rVV10 relaxation (6 atoms, 24 k-points, 5 steps): 1.7 min on 16 vCPUs (AMD EPYC).", "VASP, rVV10 single point with band energies (6 atoms, 48 k-points, bands at 91 k-points): 45 s on 16 vCPUs (Intel Xeon).", "Together these used 60 vCPU-minutes."]}}